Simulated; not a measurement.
{"film": "amorphous In–Ga–Zn oxide (In:Ga:Zn = 5:1:6)", "defect": "one added H", "method": "Plane-wave PAW DFT in VASP 6.6.1, with the potentials In_d, Ga_d_GW, Zn, O and H, at 450 eV, in a periodic amorphous cell of about 72 metal atoms, made self-consistent at the one k-point (¼, ¼, ¼). Each run begins with a rough one in PBEsol, which in a charged cell gives a BRMIX warning, as it starts from neutral atoms. Every run is a single point at a structure that r²SCAN relaxed in our DFT code, in a cell that a learned potential had quenched. A defect's structure is a minimum from a search about one site. It needn't be the lowest there, nor its charge the stable one. The cell has one defect for about 100 O, and a uniform background cancels any charge. Its O are matched to the perfect film's by the least movement, which also names any vacant site, and a distance from the defect is from the nearest of that site and its H. r²SCAN and LAK are meta-GGAs, and HSE06 is a screened hybrid. A quadrupole coupling, as NMR sees it, is C_Q = eQV_zz/h, where V_zz is the largest principal value in size of the electric field gradient at the nucleus, with the atoms at rest and no spin. η is that tensor's asymmetry, from 0 to 1, and near 1 the sign of C_Q means little. Q is 2.85783 for ²H, −25.58 for ¹⁷O, 772 for ¹¹⁵In, 107 for ⁷¹Ga and 122 for ⁶⁷Zn, in mb (Pyykkö, Mol. Phys. 116, 1328, 2018), the last good to 8%. The cores are frozen, so their polarisation is left out. The atoms described are any H, any hydroxyl's O, the nearest metal to any H on metal and, where electrons are trapped, the nearby metal or pair of metals whose spheres gain most s electrons in r²SCAN. Beside an H, those must also match the metals that hold the electrons in our DFT code. If that leaves no O or no metal, the most changed one is added, which is that within 4 Å whose 1s level the defect moves most, up or down. In, Ga and Zn count as bonded to O within 2.65, 2.35 and 2.5 Å, and to H within 2.45, 2.2 and 2.25, and H to O within 1.3.", "film's_making": "The film is modelled by 7 cubic, periodic and stoichiometric cells of 162 atoms, with no surface and no hydrogen of their own. A learned potential cooled each from a melt, at 10 K/ps from 1,900 to 700 K, at no pressure. 1 more of this film's cells was dropped for beginning to crystallise. r²SCAN relaxed the cells to zero pressure, though a cube keeps a shear stress of about 1 GPa, and aged them: it put a vacancy (neutral, and +2) or a proton at each O, or a hydride beside each metal atom, relaxed, undid that and relaxed again, and kept any form that was over 0.04 eV lower with no O–O or metal–metal bond. A wider search can still find lower ones. A sputtered or ALD film isn't made so, and its structure may differ.", "known_errors": "Against PySCF's r²SCAN with all electrons in 11 small molecules, the gradients at In, Ga and Zn were on average 10 to 12% too small with the usual potentials, and 2 to 4% with semicore ones, which free the next s and p shells. With either they were about 4% too small at O, and 3% too large at H. In four cells of amorphous InGaZnO₄, semicore potentials raised In's by 10%, Ga's by 9% and Zn's by 4%. No value here is corrected for that. In five defects' cells with the usual potentials, a cutoff of 600 eV or four k-points moved an element's in r²SCAN by under 1% on average. No larger cell was tried, and no second code has repeated a film.", "lab_check": "Against seven measured couplings of Zn, Ga and O in crystalline oxides and hydroxides, r²SCAN's median miss was 20%, which misses our bar of 15%, LAK's 20% and HSE06's 18%. r²SCAN's were 20 to 26% too small at three Ga, 43% at the one Zn, and up to 17% too large at three O. With semicore potentials, which we tried afterwards, its median miss was 18%. We found none at In or H, or in a film.", "series": "Quadrupole couplings: added H atoms in amorphous In–Ga–Zn oxide (In:Ga:Zn = 5:1:6)", "cell": {"name": "cell 4, site 115", "atoms_with_no_defect": "In30 Ga6 Zn36 O90", "side_Å": 12.75, "film's_density_g/cm³": 6.14}, "charge": "−1", "hydrogen_is": "a hydroxyl", "atoms_within_4_Å_of_the_defect_or_described_below,_by_their_numbers_in_this_cell,_xyz_in_Å": "H 162: 0.00 0.00 0.00; O 111: 0.55 -0.52 -0.64; O 149: -0.97 0.84 1.14; Zn 47: 0.11 2.12 0.15; In 0: 0.08 -2.33 0.56; Zn 59: -0.72 -0.58 -2.28; Zn 53: 2.55 0.09 -0.41; O 152: -1.95 -1.86 0.72; O 160: 2.10 1.88 0.16; Zn 65: -0.32 -0.13 2.91; O 115: 0.81 -1.67 2.38; In 7: -2.99 0.21 0.69; O 75: -2.58 -0.69 -1.67; O 136: -0.46 -3.14 -1.29; O 122: -0.67 0.97 -3.40; O 98: 3.32 -0.39 1.36; O 134: 0.28 3.49 -1.10; O 78: 0.26 3.21 1.91; Zn 54: -1.48 2.28 2.60; In 19: 2.19 2.19 2.29; O 79: 1.55 0.61 3.48; Ga 32: 2.54 -1.13 2.83; In 6: -2.66 -2.75 -1.13; In 8: 3.51 -3.07 -1.47; Zn 69: 1.06 -3.12 -2.44", "about_this_form": ["This form is a minimum in r²SCAN, but not in HSE06. Relaxing it in HSE06 in our DFT code led to another structure, with a move of 0.8 Å and a formation energy about 0.1 eV lower. All values here, HSE06's included, are at r²SCAN's structure.", "In r²SCAN this form's highest filled level lies over the conduction edge or within 0.3 eV of it, so in a larger cell the band may take its electrons.", "Its H is bonded as at charge +1, and metals nearby trap the two further electrons. Except in Ga-rich films with no In, such forms nearly always lie over their site's form at +1 in HSE06, even with the Fermi level at the conduction edge.", "The film doesn't go back once this defect is undone, so its changes include a lasting rearrangement."], "nuclei": [{"nucleus": "²H of atom 162", "is": "a hydroxyl's H", "neighbours_(and_how_many_O_each_metal_has)": "nearest O at 0.992 and 1.71 Å; its O has Zn at 2.07 Å (4 O), Zn at 2.11 Å (4 O), In at 2.23 Å (5 O)", "C_Q_MHz": {"r²SCAN": 0.21, "LAK": 0.208, "HSE06": 0.211}, "η": {"r²SCAN": 0.07, "LAK": 0.07, "HSE06": 0.07}}, {"nucleus": "¹⁷O of atom 111", "is": "a hydroxyl's O", "neighbours_(and_how_many_O_each_metal_has)": "Zn at 2.07 Å (4 O), Zn at 2.11 Å (4 O), In at 2.23 Å (5 O); H at 0.992 Å", "from_the_defect_Å": 0.99, "in_the_perfect_film": "Zn at 1.95 Å (4 O), Zn at 1.98 Å (4 O), Zn at 2.08 Å (5 O), In at 2.20 Å (5 O)", "moved_from_there_Å": 0.25, "in_the_perfect_film_in_r²SCAN": {"C_Q_MHz": 3.95, "η": 0.64}, "C_Q_MHz": {"r²SCAN": -4.22, "LAK": -4.59, "HSE06": -4.26}, "η": {"r²SCAN": 0.46, "LAK": 0.43, "HSE06": 0.44}}, {"nucleus": "¹¹⁵In of atom 8", "is": "a metal with a share of the trapped electrons", "neighbours": "O at 2.15, 2.19, 2.30 and 2.46 Å; nearest metal Zn at 2.64 Å", "from_the_defect_Å": 4.89, "in_the_perfect_film": "O at 2.04, 2.08, 2.13, 2.23 and 2.30 Å; nearest metal Zn at 3.02 Å", "moved_from_there_Å": 0.19, "s_electrons_gained_in_r²SCAN": 0.18, "in_the_perfect_film_in_r²SCAN": {"C_Q_MHz": -160, "η": 0.93}, "C_Q_MHz": {"r²SCAN": -285, "LAK": -297, "HSE06": -308}, "η": {"r²SCAN": 0.28, "LAK": 0.27, "HSE06": 0.28}}, {"nucleus": "⁶⁷Zn of atom 69", "is": "a metal with a share of the trapped electrons", "neighbours": "O at 1.90, 1.93 and 2.05 Å; nearest metal In at 2.64 Å", "from_the_defect_Å": 4.1, "in_the_perfect_film": "O at 1.91, 1.93, 1.96 and 2.09 Å; nearest metal In at 2.88 Å", "moved_from_there_Å": 0.52, "s_electrons_gained_in_r²SCAN": 0.05, "in_the_perfect_film_in_r²SCAN": {"C_Q_MHz": 21.5, "η": 0.32}, "C_Q_MHz": {"r²SCAN": -20.8, "LAK": -20.5, "HSE06": -21.0}, "η": {"r²SCAN": 0.67, "LAK": 0.76, "HSE06": 0.74}}], "other_atoms_within_4_Å": {"columns": "the atom (and its neighbours), its distance from the defect in Å, C_Q in MHz in the perfect film in r²SCAN, the same here in r²SCAN, LAK and HSE06, and η here in r²SCAN", "rows": ["O 149 (InZn3) 1.71 2.90 2.56 2.49 2.64 0.74", "Zn 47 (4 O, was 5 O) 2.12 24.3 -26.4 -26.5 -28.0 0.72", "In 0 (5 O) 2.40 -141 245 241 256 0.52", "Zn 59 (4 O) 2.46 14.7 15.5 15.6 15.8 0.67", "Zn 53 (4 O) 2.59 21.2 -24.6 -25.0 -25.7 0.58", "O 152 (In3Zn, was In2Zn) 2.79 4.40 -1.49 -1.41 -1.62 0.79", "O 160 (InZn3) 2.82 3.02 2.65 2.61 2.73 0.43", "Zn 65 (5 O) 2.93 -12.4 -17.6 -17.9 -17.7 0.90", "O 115 (InGaZn2) 3.02 2.89 -3.17 -2.99 -3.33 0.80", "In 7 (6 O, was 5 O) 3.07 93 108 108 114 0.85", "O 75 (In2Zn2) 3.15 1.62 -2.59 -2.45 -2.63 0.54", "O 136 (In2Zn2, was In2Zn) 3.43 5.18 -1.83 -1.73 -1.83 0.46", "O 122 (InZn2) 3.60 4.52 4.14 3.87 4.31 0.92", "O 98 (InGaZn) 3.61 5.26 5.22 4.89 5.42 0.20", "O 134 (In2Zn2) 3.67 2.49 2.28 2.09 2.42 0.62", "O 78 (In2Zn3) 3.75 1.45 -1.14 -1.12 -1.16 0.26", "Zn 54 (5 O) 3.76 21.5 17.6 18.0 17.6 0.31", "In 19 (5 O) 3.85 116 107 106 113 0.78", "O 79 (In2GaZn) 3.85 -2.61 -2.80 -2.60 -3.01 0.36", "Ga 32 (5 O) 3.97 10.3 10.0 10.2 10.5 0.25", "In 6 (6 O) 3.99 -91 139 138 149 0.77"]}, "run_times": ["r²SCAN ground state, with core levels and field gradients, in VASP, 2 runs (162 to 163 atoms): 420 to 558 s each on 16 vCPUs (AMD EPYC).", "LAK ground state, with core levels and field gradients, in VASP (163 atoms): 646 s on 16 vCPUs (AMD EPYC).", "HSE06 ground state, with core levels and field gradients, in VASP (163 atoms): 3,666 s on 16 vCPUs (AMD EPYC)."]}